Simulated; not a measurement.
{"material": "amorphous SiO₂/largely crystalline HfO₂ with an oxide layer of 75% Te and 25% Ga", "family": "dipole layers between amorphous silica and largely crystalline hafnia", "design": {"dopant": "Ga", "codopant": "Te", "share": 75}, "added_cations_1e14_per_cm2": {"Ga": 1.81, "Te": 5.44}, "method": "Learned potentials made this structure. NEP89 quenched the two films, and PET-MAD relaxed them, and then, with every mass set to 25 u, melted the middle of the stack at 5000 K, held it at 3200 K for 4.5 ps, cooled it to 1400 K in 9 ps and then to 100 K, and relaxed it. r²SCAN at 500 eV (PAW, Γ point, dipole correction) then relaxed it for up to 12 steps, towards 0.12 eV/Å. Atoms tagged 0 stayed where the potentials put them, and those tagged 2 moved as one body. The undoped stacks' and crystalline oxides' values were calculated beforehand in the DFT code, with the same PAW files. A threshold shift is the vacuum step of a blank, which is the same stack with a layer of HfO₂, less this stack's.", "check_against_measurements": "This method missed its check: for six elements, differences between mean shifts were 0.32 V off, where 0.25 was allowed and predicting no change gives 0.44. That supports a large change's direction, and not its size. The other quantities are unchecked. No measured shift was compared for Ga. No measured shift was compared for Te.", "limits": "There is no silicon channel, gate metal or fixed charge, and the layer was put at the interface by hand. The potentials have no explicit long-range electrostatics. PET-MAD's energies favour large dipoles more than r²SCAN's do, so it probably exaggerates differences between layers. The slab's free faces can set its gap. The melt's height is fixed by an assumed volume for each oxide, which the added thickness mostly repeats.", "note": "This is one small glass. Its step scatters from glass to glass by 0.6 to 1.2 V, depending on the layer, so only the mean of many is a prediction. A state's shares are as the DFT code divides it among the atoms, and another division would give other shares.", "zero_of_the_shifts": "The blank only adds HfO₂ to HfO₂, which should shift nothing, yet its vacuum step lies 0.26 ± 0.05 V from that of the stack with no layer, for an unknown cause. So the zero of these shifts is unsure by about that much, and those from the blank were mostly more negative than the measured ones.", "threshold_shift_of_all_cells_V": {"mean": -0.64, "standard_error": 0.068, "cells": 127, "mean_from_the_stack_with_no_layer": -0.374}, "r2SCAN": {"vacuum_step_hafnia_less_silica_eV": -1.151, "slab_gap_eV": 2.929, "highest_filled_state_shares": {"Si": 0.0, "O": 0.95, "Hf": 0.04, "Te": 0.0, "Ga": 0.0}, "lowest_empty_state_shares": {"Si": 0.02, "O": 0.43, "Hf": 0.01, "Te": 0.54, "Ga": 0.0}, "threshold_shift_V": -0.632, "largest_force_left_eV_per_angstrom": 0.082, "dopants": {"Ga": {"effective_coordination_number": 3.91, "oxygen_bond_angstrom": 1.839, "share_of_its_oxygens_on_Si": 0.38, "share_of_its_oxygens_on_Hf": 0.5}, "Te": {"effective_coordination_number": 3.01, "oxygen_bond_angstrom": 1.909, "share_of_its_oxygens_on_Si": 0.31, "share_of_its_oxygens_on_Hf": 0.5}}, "Si_O_Si_bridges": 40, "oxygens_on_one_Si": 16, "O_O_bonds": 0}, "structure_from_the_learned_potentials": {"cell_angstrom": [10.5, 10.5, 30.0], "elements": "Si Si Si O O Si O Si O O O O O Si O Si O Si O O O Si O O Si O O O O O Si Si Si O Si Si O Si O O O O Si O Si O O O O O Si Si O O O Si Si O O O Si O O Si O O O O O O O O O O Hf O Hf Hf Hf O O Hf O O O O O O Hf Hf O Hf Hf O O Hf Hf O O Hf Hf Hf O O O Hf O Hf O Hf Hf O O O O O Hf O O Hf O O O O O O O O O O Hf O O O O O Hf O O Hf O O O Hf O O O Te O O Ga O Ga O O Te Te O O Te Te O O O Te O O", "tags": "01111111100001010101110111110010001100111110011111000000000100001001011121112222112112211221212212122121211122121112112211112121121122212122222111111111111111111111111", "positions_angstrom": [[6.223, 4.49, 6.582], [6.201, 4.282, 9.681], [8.497, 2.507, 10.559], [2.581, 3.035, 11.363], [8.886, 7.907, 14.832], [1.211, 5.915, 10.539], [0.929, 5.115, 9.185], [6.715, 0.186, 14.602], [0.447, 7.383, 10.711], [4.187, 0.811, 5.931], [7.568, 8.087, 6.033], [6.368, 3.982, 8.11], [7.666, 4.291, 5.834], [3.535, 7.454, 11.342], [9.73, 7.758, 7.514], [4.127, 2.711, 11.048], [4.166, 2.169, 8.125], [7.404, 9.47, 11.945], [9.373, 4.705, 7.768], [8.745, 1.771, 11.955], [4.326, 1.206, 10.419], [6.213, 9.346, 17.281], [4.89, 8.663, 6.386], [6.988, 4.932, 19.014], [1.041, 6.201, 16.535], [6.596, 5.8, 10.028], [7.285, 8.009, 11.19], [6.975, 10.484, 10.777], [3.679, 10.112, 8.225], [10.27, 10.38, 7.242], [7.505, 0.188, 9.262], [9.988, 9.17, 8.255], [6.169, 7.696, 6.842], [6.127, 0.39, 8.406], [6.327, 7.372, 10.014], [1.597, 3.703, 12.481], [9.416, 6.224, 5.484], [9.2, 7.764, 5.979], [9.774, 3.413, 10.157], [2.664, 8.783, 11.041], [3.668, 7.12, 12.907], [5.107, 8.243, 17.618], [1.17, 8.896, 10.485], [8.571, 9.499, 8.932], [10.389, 3.931, 8.781], [4.88, 7.754, 10.554], [8.369, 1.54, 9.252], [7.17, 3.397, 10.609], [1.66, 5.065, 17.487], [8.324, 0.201, 14.996], [9.216, 4.729, 6.138], [3.746, 9.859, 6.604], [6.428, 7.874, 8.465], [5.076, 3.48, 5.976], [2.205, 9.547, 6.064], [0.645, 10.102, 5.908], [0.906, 2.618, 6.239], [0.977, 9.071, 8.876], [0.717, 1.18, 5.436], [0.778, 4.967, 11.791], [3.995, 2.358, 6.505], [5.842, 6.102, 6.543], [2.51, 2.918, 6.113], [4.596, 0.791, 8.888], [4.697, 3.913, 10.129], [0.59, 2.769, 7.859], [10.373, 3.712, 5.562], [0.583, 10.202, 11.211], [10.183, 8.895, 5.213], [5.962, 9.984, 15.812], [8.926, 9.5, 12.512], [2.791, 6.209, 10.599], [9.781, 4.466, 22.965], [4.55, 2.625, 21.068], [6.592, 3.608, 17.479], [3.601, 10.464, 16.448], [1.032, 0.331, 23.258], [6.281, 8.24, 24.355], [2.777, 2.993, 24.357], [6.281, 9.714, 22.965], [4.949, 5.278, 20.914], [1.271, 6.085, 19.4], [6.28, 1.741, 22.772], [9.914, 5.047, 19.327], [0.574, 7.243, 17.672], [4.529, 1.696, 24.73], [1.031, 1.702, 24.73], [3.238, 7.199, 19.657], [6.346, 3.694, 20.824], [9.781, 2.995, 24.357], [2.782, 9.716, 22.971], [9.864, 3.728, 20.941], [6.278, 2.992, 24.356], [1.914, 2.631, 16.448], [1.031, 6.95, 24.73], [9.784, 8.244, 24.359], [7.947, 1.068, 19.183], [2.781, 1.744, 22.772], [6.206, 10.477, 18.511], [4.531, 0.33, 23.256], [4.528, 5.578, 23.25], [3.126, 3.646, 17.687], [6.284, 6.99, 22.768], [4.662, 5.237, 17.941], [8.027, 1.697, 24.728], [10.258, 0.687, 12.686], [3.065, 2.15, 19.043], [2.565, 9.011, 20.867], [8.032, 6.947, 24.724], [1.03, 5.583, 23.254], [4.565, 0.995, 19.597], [1.027, 4.144, 24.783], [8.021, 5.084, 21.258], [6.469, 9.841, 13.233], [0.727, 7.291, 13.469], [4.529, 4.138, 24.778], [2.003, 0.929, 15.576], [0.84, 2.526, 20.62], [9.787, 1.746, 22.773], [2.782, 8.242, 24.357], [1.057, 10.25, 21.173], [7.776, 8.813, 17.129], [1.048, 5.096, 21.25], [2.731, 4.596, 19.521], [8.029, 4.139, 24.779], [8.214, 2.684, 20.43], [9.783, 9.716, 22.97], [0.918, 7.892, 20.319], [8.173, 0.057, 21.056], [6.28, 4.463, 22.965], [2.613, 3.284, 20.954], [0.457, 0.17, 14.475], [4.532, 6.945, 24.724], [2.78, 6.993, 22.77], [9.792, 6.996, 22.771], [6.038, 2.433, 19.178], [8.03, 5.578, 23.252], [4.298, 10.335, 21.161], [2.778, 4.466, 22.968], [8.031, 0.328, 23.257], [4.533, 9.386, 24.782], [8.029, 9.388, 24.782], [1.033, 9.392, 24.787], [9.693, 9.295, 20.486], [10.264, 5.56, 15.731], [0.66, 2.523, 13.027], [3.105, 9.884, 19.068], [9.426, 7.206, 13.094], [8.006, 2.25, 17.511], [9.474, 10.37, 18.827], [2.336, 6.322, 13.826], [2.434, 4.475, 13.659], [8.377, 6.043, 19.68], [8.56, 7.776, 19.899], [2.209, 6.752, 15.579], [9.291, 9.384, 16.064], [2.781, 9.026, 17.352], [7.554, 4.636, 15.957], [4.832, 3.029, 16.658], [5.019, 6.509, 19.31], [4.752, 2.872, 14.273], [8.821, 5.305, 13.558], [1.207, 10.037, 16.922], [5.032, 2.714, 12.388], [9.134, 4.206, 15.061], [6.33, 1.769, 14.51], [3.46, 1.54, 14.246]]}, "structure_after_r2SCAN": {"cell_angstrom": [10.5, 10.5, 30.0], "elements": "Si Si Si O O Si O Si O O O O O Si O Si O Si O O O Si O O Si O O O O O Si Si Si O Si Si O Si O O O O Si O Si O O O O O Si Si O O O Si Si O O O Si O O Si O O O O O O O O O O Hf O Hf Hf Hf O O Hf O O O O O O Hf Hf O Hf Hf O O Hf Hf O O Hf Hf Hf O O O Hf O Hf O Hf Hf O O O O O Hf O O Hf O O O O O O O O O O Hf O O O O O Hf O O Hf O O O Hf O O O Te O O Ga O Ga O O Te Te O O Te Te O O O Te O O", "tags": "01111111100001010101110111110010001100111110011111000000000100001001011121112222112112211221212212122121211122121112112211112121121122212122222111111111111111111111111", "positions_angstrom": [[6.223, 4.49, 6.582], [6.253, 4.223, 9.699], [8.558, 2.457, 10.594], [2.69, 2.962, 11.476], [8.686, 7.524, 14.805], [1.313, 5.869, 10.528], [0.952, 5.094, 9.18], [6.739, -0.289, 14.694], [0.568, 7.337, 10.747], [4.187, 0.811, 5.931], [7.568, 8.087, 6.033], [6.368, 3.982, 8.11], [7.666, 4.291, 5.834], [3.58, 7.403, 11.347], [9.73, 7.758, 7.514], [4.225, 2.605, 11.161], [4.166, 2.169, 8.125], [7.505, 9.328, 11.931], [9.373, 4.705, 7.768], [8.812, 1.68, 11.965], [4.359, 1.146, 10.432], [6.261, 8.816, 17.371], [4.89, 8.663, 6.386], [7.168, 4.348, 19.13], [1.159, 5.853, 16.689], [6.637, 5.749, 9.986], [7.464, 7.914, 11.094], [6.998, 10.387, 10.82], [3.679, 10.112, 8.225], [10.27, 10.38, 7.242], [7.49, 0.163, 9.293], [9.988, 9.17, 8.255], [6.169, 7.696, 6.842], [6.127, 0.39, 8.406], [6.395, 7.319, 10.001], [1.644, 3.629, 12.525], [9.416, 6.224, 5.484], [9.2, 7.764, 5.979], [9.813, 3.384, 10.162], [2.778, 8.743, 10.917], [3.53, 7.099, 12.923], [5.201, 7.691, 17.736], [1.249, 8.854, 10.467], [8.571, 9.499, 8.932], [10.389, 3.931, 8.781], [5.02, 7.673, 10.727], [8.363, 1.508, 9.289], [7.249, 3.379, 10.64], [1.94, 4.729, 17.528], [8.336, -0.244, 15.162], [9.216, 4.729, 6.138], [3.746, 9.859, 6.604], [6.428, 7.874, 8.465], [5.076, 3.48, 5.976], [2.205, 9.547, 6.064], [0.645, 10.102, 5.908], [0.906, 2.618, 6.239], [0.977, 9.071, 8.876], [0.717, 1.18, 5.436], [0.9, 4.926, 11.793], [3.995, 2.358, 6.505], [5.842, 6.102, 6.543], [2.51, 2.918, 6.113], [4.596, 0.791, 8.888], [4.794, 3.818, 10.255], [0.59, 2.769, 7.859], [10.373, 3.712, 5.562], [0.697, 10.148, 11.241], [10.183, 8.895, 5.213], [6.015, 9.417, 15.872], [9.009, 9.384, 12.531], [2.897, 6.158, 10.54], [9.926, 3.871, 23.111], [4.69, 2.064, 21.207], [6.768, 3.043, 17.602], [3.687, 10.066, 16.622], [1.177, -0.264, 23.404], [6.426, 7.644, 24.501], [2.922, 2.398, 24.503], [6.426, 9.118, 23.111], [5.088, 4.712, 21.026], [1.406, 5.57, 19.543], [6.425, 1.146, 22.918], [10.09, 4.479, 19.453], [0.681, 6.798, 17.902], [4.674, 1.101, 24.876], [1.175, 1.106, 24.876], [3.399, 6.664, 19.83], [6.499, 3.123, 20.956], [9.925, 2.4, 24.503], [2.927, 9.121, 23.117], [10.019, 3.156, 21.085], [6.422, 2.397, 24.502], [1.99, 2.235, 16.575], [1.176, 6.354, 24.876], [9.928, 7.649, 24.505], [8.08, 0.483, 19.328], [2.926, 1.148, 22.918], [6.293, 9.949, 18.593], [4.675, -0.266, 23.402], [4.673, 4.983, 23.396], [3.266, 3.173, 17.806], [6.428, 6.395, 22.914], [4.822, 4.714, 18.104], [8.171, 1.102, 24.874], [10.333, 0.575, 12.71], [3.213, 1.655, 19.156], [2.706, 8.47, 21.018], [8.176, 6.352, 24.87], [1.175, 4.988, 23.4], [4.672, 0.468, 19.714], [1.171, 3.548, 24.929], [8.175, 4.509, 21.392], [6.542, 9.485, 13.255], [0.638, 7.137, 13.608], [4.674, 3.543, 24.924], [2.078, 0.549, 15.689], [1.002, 1.961, 20.793], [9.931, 1.151, 22.919], [2.926, 7.647, 24.503], [1.188, 9.683, 21.323], [7.849, 8.304, 17.233], [1.198, 4.522, 21.392], [2.828, 4.063, 19.63], [8.174, 3.544, 24.925], [8.365, 2.098, 20.578], [9.928, 9.121, 23.116], [1.066, 7.323, 20.522], [8.29, -0.539, 21.194], [6.424, 3.868, 23.111], [2.757, 2.758, 21.088], [0.554, 0.057, 14.48], [4.677, 6.35, 24.87], [2.924, 6.398, 22.916], [9.936, 6.4, 22.917], [6.174, 1.884, 19.306], [8.174, 4.983, 23.398], [4.437, 9.784, 21.282], [2.922, 3.871, 23.114], [8.175, -0.267, 23.403], [4.678, 8.791, 24.928], [8.174, 8.793, 24.928], [1.178, 8.797, 24.933], [9.83, 8.72, 20.637], [10.306, 5.224, 15.981], [0.662, 2.46, 12.999], [3.146, 9.396, 19.208], [9.396, 6.878, 13.129], [8.158, 1.679, 17.661], [9.599, 9.792, 18.978], [2.292, 6.21, 13.884], [2.392, 4.371, 13.77], [8.534, 5.459, 19.806], [8.721, 7.191, 20.044], [2.156, 6.572, 15.657], [9.263, 8.87, 16.102], [2.817, 8.628, 17.463], [7.714, 4.082, 16.045], [4.969, 2.527, 16.772], [5.162, 5.981, 19.46], [4.838, 2.455, 14.413], [8.978, 4.988, 13.675], [1.265, 9.62, 16.977], [5.11, 2.47, 12.513], [9.33, 3.854, 15.153], [6.352, 1.295, 14.62], [3.527, 1.16, 14.336]]}, "run_times": ["melt and quench of 2 cells with the learned potential PET-MAD, 64 runs (167 atoms): 2,304 to 5,700 s each on 4 vCPUs (AMD EPYC, Intel Xeon).", "r²SCAN relaxation, 128 runs (167 atoms): 124 to 1,288 s each on 16 vCPUs (AMD EPYC, Intel Xeon).", "HSE06 single point, 3 runs (167 atoms): 437 to 602 s each on 16 vCPUs (AMD EPYC)."]}